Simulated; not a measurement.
{"formula": "BaMg2Hf2O7", "space_group": "I4/mmm", "property": "phonon spectrum", "method": {"name": "harmonic phonons by finite displacements in r²SCAN", "program": "The DFT code for the forces and phonopy 4.13 for the interpolation, with our own scripts for the force constants and sums", "known_error": "In our tests of r²SCAN on insulators without moments, the highest optical frequency at Γ, without any longitudinal shift, was typically 1.3% from the measured one (91 crystals) and the entropy at 298 K 1.2% (62), with nine in ten within about 6 and 4%, but one soft polar mode was 30% too low."}, "notes": ["The force constants are from frozen waves at 4 distinct wavevectors, on a superlattice that is at least 8 Å across.", "The LO–TO splitting is from Born charges and ε∞ found by perturbation theory with r²SCAN.", "The optical frequencies at Γ are without the shift of the longitudinal modes.", "On a superlattice under 10 Å across the displacements may be off by 5% or more, since it has few of the long waves on which they rest.", "The sums over the modes are given whether or not the crystal survives to each temperature, and leave out anharmonicity and thermal expansion.", "An instability between the calculated wavevectors could be missed, as could a weak one to a uniform strain.", "The Debye temperature is that of a Debye spectrum with the same mean frequency, and can lie far from the usual one, which rests on the sound waves.", "The dispersion's lines are in the reciprocal axes of the conventional cell, and run from Γ up to the wave that doubles the primitive cell. A point with * is interpolated, which is least sure for the lowest branches, and can make a real mode imaginary. At ζ = 0 the longitudinal modes have their shift for that direction. On a superlattice under 10 Å across, a low mode with * can be off by half or more, as one was in our test of HfVGe.", "Wavevectors q are in the reciprocal axes of the conventional cell.", "The values leave out spin–orbit coupling.", "The remaining notes are on the crystal's structure and ground state.", "The gap in r²SCAN is typically 20 to 30% too narrow, by our tests."], "structure": {"cell": {"a": 4.163, "c": 17.52}, "sites": [["Ba", "2a", 0, 0, 0], ["Mg", "4d", 0, 0.5, 0.25], ["Hf", "4e", 0, 0, 0.3823], ["O", "2b", 0, 0, 0.5], ["O", "4e", 0, 0, 0.2631], ["O", "8g", 0, 0.5, 0.1223]], "relaxed_in": "r²SCAN", "starting_structure": "a calculated one from the Alexandria database"}, "values": {"has_imaginary_modes": false, "highest_frequency_cm-1": 819, "optical_frequencies_at_gamma_cm-1": [89, 89, 103, 103, 106, 166, 166, 168, 207, 226, 237, 238, 238, 239, 239, 250, 250, 254, 302, 372, 372, 414, 414, 414, 458, 458, 530, 530, 541, 545, 545, 554, 737], "highest_longitudinal_frequency_at_gamma_cm-1": 759, "frequencies_at_zone_boundary_cm-1": {"q = (0, 0, 1)": [53, 53, 67, 67, 84, 114, 114, 132, 133, 172, 172, 196, 222, 222, 240, 240, 246, 253, 254, 254, 301, 374, 374, 398, 412, 412, 420, 462, 462, 526, 526, 547, 547, 551, 678, 759], "q = (1/2, 0, 1/2)": [58, 92, 92, 96, 104, 106, 143, 165, 169, 179, 237, 238, 239, 262, 269, 281, 287, 290, 316, 325, 328, 330, 354, 363, 409, 433, 437, 469, 476, 520, 524, 562, 570, 608, 754, 788], "q = (1/2, 1/2, 0)": [75, 93, 96, 124, 126, 137, 147, 148, 155, 158, 196, 215, 224, 256, 258, 268, 268, 298, 300, 330, 336, 386, 396, 401, 402, 436, 444, 534, 538, 539, 543, 580, 584, 602, 800, 819]}, "dispersion_cm-1": {"(ζ, 0, 0)": {"ζ = 0": [0, 0, 0, 89, 89, 103, 106, 111, 166, 168, 190, 207, 226, 237, 238, 239, 239, 244, 250, 254, 302, 327, 372, 372, 414, 415, 458, 458, 477, 530, 541, 545, 545, 554, 723, 737], "ζ = 1/2*": [58, 92, 92, 96, 104, 107, 143, 163, 172, 178, 233, 238, 249, 253, 276, 283, 285, 287, 318, 326, 326, 328, 357, 360, 409, 433, 437, 470, 475, 520, 524, 561, 570, 608, 754, 788], "ζ = 1": [53, 53, 67, 67, 84, 114, 114, 132, 133, 172, 172, 196, 222, 222, 240, 240, 246, 253, 254, 254, 301, 374, 374, 398, 412, 412, 420, 462, 462, 526, 526, 547, 547, 551, 678, 759]}, "(ζ, ζ, 0)": {"ζ = 0": [0, 0, 0, 89, 89, 103, 106, 111, 166, 168, 190, 207, 226, 237, 238, 239, 239, 244, 250, 254, 302, 327, 372, 372, 414, 415, 458, 458, 477, 530, 541, 545, 545, 554, 723, 737], "ζ = 1/4*": [66, 82, 94, 97, 135, 147, 147, 158, 164, 169, 193, 221, 225, 235, 240, 243, 274, 299, 318, 331, 334, 338, 345, 399, 404, 404, 440, 493, 496, 533, 552, 565, 581, 586, 749, 768], "ζ = 1/2": [75, 93, 96, 124, 126, 137, 147, 148, 155, 158, 196, 215, 224, 256, 258, 268, 268, 298, 300, 330, 336, 386, 396, 401, 402, 436, 444, 534, 538, 539, 543, 580, 584, 602, 800, 819]}, "(0, 0, ζ)": {"ζ = 0": [0, 0, 0, 89, 89, 103, 103, 123, 166, 166, 168, 207, 237, 238, 238, 239, 239, 250, 250, 254, 297, 372, 372, 407, 414, 415, 415, 458, 458, 530, 530, 545, 545, 554, 678, 759], "ζ = 1/2*": [33, 33, 54, 80, 80, 109, 109, 124, 156, 168, 168, 201, 229, 229, 241, 241, 242, 252, 252, 254, 299, 373, 373, 402, 413, 413, 418, 460, 460, 528, 528, 546, 546, 553, 678, 759], "ζ = 1": [53, 53, 67, 67, 84, 114, 114, 132, 133, 172, 172, 196, 222, 222, 240, 240, 246, 253, 254, 254, 301, 374, 374, 398, 412, 412, 420, 462, 462, 526, 526, 547, 547, 551, 678, 759]}}, "density_of_states": {"bin_width_cm-1": 50, "percent_of_modes": [0, 9, 10, 9, 10, 11, 10, 6, 8, 5, 6, 7, 1, 0, 1, 4, 0]}, "mean_frequency_cm-1": 327, "mean_frequency_by_element_cm-1": {"Ba": 98, "Mg": 315, "Hf": 167, "O": 410}, "debye_temperature_of_the_mean_frequency_K": 628, "widest_gap_cm-1": 70, "branch_groups": [{"branches": 34, "range_cm-1": [0, 608], "kinetic_energy_percent": {"O": 56, "Hf": 18, "Mg": 18}}, {"branches": 2, "range_cm-1": [678, 819], "kinetic_energy_percent": {"O": 96}}], "zero_point_energy_meV_per_atom": 60.9, "vibrational_free_energy_meV_per_atom": {"50 K": 61, "100 K": 59, "200 K": 49, "298 K": 31, "600 K": -61, "1000 K": -240}, "vibrational_entropy_J_per_K_mol_atoms": {"50 K": 1.4, "100 K": 5.4, "200 K": 13.9, "298 K": 21.1, "600 K": 36.4, "1000 K": 48.7}, "isochoric_heat_capacity_J_per_K_mol_atoms": {"50 K": 3.2, "100 K": 8.6, "200 K": 16.1, "298 K": 19.8, "600 K": 23.4, "1000 K": 24.4}, "isochoric_specific_heat_at_298_K_J_per_g_K": 0.363, "mean_on_site_force_constant_N_per_m": {"Ba": 95, "Mg": 159, "Hf": 385, "O": 188}, "rms_displacement_along_one_axis_at_298_K_Å": {"Ba": 0.087, "Mg": 0.074, "Hf": 0.054, "O": 0.08}, "rms_displacement_along_one_axis_at_0_K_Å": {"Ba": 0.038, "Mg": 0.05, "Hf": 0.027, "O": 0.057}, "rms_displacement_by_axis_at_298_K_Å": {"Ba": {"c": 0.105, "perpendicular to c": 0.077}, "Mg": {"c": 0.09, "perpendicular to c": 0.065}, "Hf": {"c": 0.052, "perpendicular to c": 0.055}, "O": {"c": 0.084, "perpendicular to c": 0.078}}}, "ground_state": {"method": "r²SCAN", "program": "dft", "energy_above_hull_meV_per_atom": 54, "magnetic_order": "none"}, "notes_on_the_results": {"notes": ["The zone's boundary is listed only where a wave doubles the cell. The softest mode there has 54% of its kinetic energy on Hf and 41% on Ba, and moves the atoms mostly perpendicular to c. Ba moves furthest."]}, "run_times": {"this_property": ["r²SCAN single point, 37 runs: from 8 s (12 atoms, 72 k-points) to 43 s (24 atoms, 36 k-points) on 4 vCPUs (AMD EPYC), summing to 16 min.", "r²SCAN DFPT permittivity and Born charges with their ground state (12 atoms, 64 k-points, further k-points of its own for the field's response): 27 s on 4 vCPUs (AMD EPYC).", "phonopy, phonon spectrum and thermal properties from given force constants (12 atoms): 3 s on 4 vCPUs (AMD EPYC).", "phonopy, phonon density of states from given force constants (12 atoms): 2 s on 4 vCPUs (AMD EPYC).", "phonopy, phonon dispersion from given force constants (12 atoms): 1 s on 4 vCPUs (AMD EPYC).", "Together these used 68 vCPU-minutes."]}}